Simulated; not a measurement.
{"title": "A matched pair for the selective deposition of Ru: Ru(EtCp)₂, with no inhibitor, on Ru(0001) and on Ta₂O₅", "precursor": "Ru(EtCp)₂ [bis(ethylcyclopentadienyl)ruthenium]", "co-reactant": "H₂ [hydrogen]", "series": ["Selective deposition: each precursor, with no inhibitor, on two surfaces. The first is bare Ru(0001), and the second is amorphous Ta₂O₅ with 4.7 OH per nm²", "Selective deposition: Ru(EtCp)₂ [bis(ethylcyclopentadienyl)ruthenium], with no inhibitor, on two surfaces. The first is bare Ru(0001), and the second is each member in turn"], "method": "Plane-wave PAW DFT, on periodic slabs. Learned potentials quenched any glass and proposed the poses and paths, and r²SCAN+rVV10 refined the lowest, so it gives the structures, bond lengths and charges. The other functionals' energies are single points on those structures, with hybrids only where the slab has a gap. A lower pose or path may exist, and only a few sorts of first reaction were searched.", "known_errors": "Such calculations failed our test of whether they predict a measured selectivity. A kinetic rule, which we fixed beforehand, turned their energies into a call of growth on one surface, on the other, or with no selectivity. It was right for 22 of 50 published cases (44%), where always saying “no selectivity” is right for 25. Of the 25 selective cases it got 6 and had 3 backwards, and it called 9 of the other 25 selective. Where all the functionals agreed it was right for 19 of 38. On 24 further cases it got 11, as does that same guess. This tests the slabs, the energies and that rule together, and says nothing of any one energy's accuracy. The simpler comparisons of rates that are given here weren't tested themselves, and neither they nor the methods' agreement should be read as a forecast of whether or where a film grows. Each surface is one small, ideal patch, which is taken to stay as it is. A rate is that of the most reactive site that was found, however scarce, so a face with few such sites can seem as reactive as one with many. Steps, grain boundaries, dirt, later reactions, the precursor's decomposition in the gas and the growth of nuclei are left out, so a ratio of first steps' rates isn't a film's selectivity. This method's transition states missed our check against measurements: r²SCAN+rVV10 put 18 of 19, mostly of small molecules on silicon and metals, lower against the gas than experiments do, and was off by 0.38 eV on average (76% of their mean size, or 3.7 decades in a rate at 250 °C), and rev-vdW-DF2 by 0.30 eV (59%). A second check judged r²SCAN+rVV10's mean errors by pass marks that we fixed beforehand. Its measurements are mostly of small molecules, and its desorptions mostly of weakly bound ones, near 200 K. The 55 free-energy barriers to desorption from metals were 22% off, mostly too high, which passes, but is no better than guessing one value for all (rev-vdW-DF2 was 30% off, mostly too low, and misses). Without Au and Ag r²SCAN+rVV10's error is 32%, which would miss. The 31 on bare oxides and graphite were 18% off, which passes (rev-vdW-DF2 was 29% off, and misses). The 20 prefactors of desorption were 1.5 decades off, mostly too high, which only just passes, but is no better than guessing one value for all. The 16 free-energy barriers to a first reaction on metals were 26% off, mostly too low, which misses (rev-vdW-DF2 was 26% off, mostly too low, and misses). The 14 free-energy barriers to a layer's decomposition on metals were 51% off, mostly too high, which misses, and is no better than guessing one value for all (rev-vdW-DF2 was 50% off, and misses). The worst was four times too high, in a perfect layer that left its fragments no free site, and 3 more layers gave no value. The 10 chances that a precursor reacts at a collision were 4.2 decades off, too high in 8, which misses, and is no better than guessing one value for all (rev-vdW-DF2 was 4.0 decades off, too high in 8, and misses). About half of those references are our estimates from the dose that saturates a face, whereas the calculation is for its best site. The 12 chances that H₂ or CH₄ reacts at a collision with a metal were 1.6 decades off, too high in 12, which passes (rev-vdW-DF2 was 1.0 decades off, too high in 10, and passes). The 43 full layers' densities were 27% off, which misses. On metals the outcome was right for 42 of 43 molecules that react on heating, and 18 of 27 that leave whole, which misses. Another 5 of its slowest cases hadn't ended. No rate was checked for a precursor of Mo, Ru or Hf, on a native oxide, or for any precursor on a layer. The Ta₂O₅ slab isn't in its lowest form. The values here count from the slab as it was prepared, unless they say otherwise.", "definitions": "Energies are electronic ones, in eV, with no zero-point term. A binding energy, a top and a reaction energy count from the surface and the molecule apart, and are negative where they lie lower. A reaction's top is its highest saddle, or what stands in for one, and its products may lie higher still. Its barrier is that top above the whole molecule's bound state, as it's given. No barrier was searched between that state and the gas or a path's start, so the desorption barrier is taken as the binding's size. A reaction's values are those of the site where its path was followed, and its product may lie lower at another. A table of the fastest reaction's rates takes each method's own fastest at each temperature. A star marks what is bound to the surface, and ·H a molecule or ligand that has taken up a hydrogen.", "rates": {"about": "Rates are by transition-state theory, from each named method's energies on r²SCAN+rVV10's structures, with a value for each temperature. The spread is the range of the methods' logarithms. rev-vdW-DF2 and optB88-vdW are close kin, so their agreement shows little. Gases are ideal, with their translation, rigid rotation, symmetry number and spin. Calculated vibrations are r²SCAN+rVV10's harmonic ones, of the whole molecule and of the surface's light atoms that it engages. A small imaginary one counts as real, and any under 50 cm⁻¹ is raised to that. Estimated vibrations come from a rule of ours, which turns a gas's rigid motions into soft vibrations and is fitted to calculated ones, so their prefactors are only typical ones. On 919 calculated states, most of them outside that fit, it misses the free energy's thermal part by 12% on average (about 13-fold in a rate at 280 °C), and by far more with bulky ligands, so it's shifted to match a like calculated state where there is one. Where H₂ meets a precursor's fragment, the estimate for a top or an added product is instead the median of the like calculated ones, which misses those by 7% on average. Every site is taken to cover 0.2 nm², to match the calculated one, to ignore its neighbours and to trap each molecule that strikes it while it's empty. Desorption follows from that by detailed balance. “At once” marks a constant over kT/h, about 10¹³ s⁻¹, where this theory fails and no spread is given. A reaction's rate is how fast an unreacted site is converted for good, if that were its only reaction. A product can fall back until its by-product leaves, or until a further step uses it up, which is assumed to take a second. Only the time that a site spends unreacted is counted, so a rate can exceed that step's. An H atom that splits off an arriving molecule on a metal is assumed not to return. The rate includes the wait for a molecule, so it can't exceed the collisions, and methods that all reach that limit may still differ on the barrier. Tunnelling, other conformers and a weakly bound molecule's free gliding are left out, so the spread isn't the whole error. These are single steps on an ideal face, and not rates of growth.", "celsius": [150, 250, 350], "pressures_Pa": {"precursor": 10, "co-reactant": 100}}, "surfaces": {"Ru(0001)": {"is": "bare Ru(0001)", "work_function_eV": {"r²SCAN+rVV10": 5.15}}, "Ta₂O₅": {"is": "amorphous Ta₂O₅ with 4.7 OH per nm²", "note": "This is one patch of 1.3 nm² of one glass, whose sites differ from each other and from other patches'.", "slab's_band_edges_from_the_vacuum_eV": {"r²SCAN+rVV10": {"highest_filled": -6.63, "lowest_empty": -2.87}, "HSE06-D3(BJ)": {"highest_filled": -7.41, "lowest_empty": -2.54}}}}, "precursor_on_the_clean_surfaces": {"Ru(0001)": {"doubts": ["Some of these results are doubtful; see the notes after them."], "whole_molecule": {"shortest_distances_Å": {"its Ru to the face's Ru": 2.56, "its C to the face's Ru": 2.14}, "its_most_stretched_bond": "Ru–C, by 114%", "bader_charge_of_the_bound_molecule_e": -0.38, "binding_energy_eV": {"r²SCAN+rVV10": -3.15, "rev-vdW-DF2": -2.7, "optB88-vdW": -2.62, "spread": "0.53 eV (17%)"}, "vibrations": "calculated", "desorption": {"log10_prefactor_per_second_at_250_C": 18.1, "log10_rate_constant_per_second": {"r²SCAN+rVV10": [-20.3, -13.0, -8.0], "rev-vdW-DF2": [-15.0, -8.6, -4.3], "optB88-vdW": [-14.0, -7.9, -3.7], "spread": [6.3, 5.1, 4.3]}}}, "fastest_reaction_by_r²SCAN+rVV10_at_250_C": {"equation": "Ru(EtCp)₂ → C₁₄H₁₇Ru* + H*, by C–H scission", "doubts": ["Its top is the highest structure on the lowest way through all that DFT's search calculated, and may be no true saddle.", "Some of these results are doubtful; see the notes after them."], "sort": "scission of one of its C–H bonds", "lengths_at_its_top_Å": {"C–H, parting": 1.44}, "bader_charge_of_the_gas's_atoms_at_its_end_e": -0.59, "barrier_eV": {"r²SCAN+rVV10": 0.21, "rev-vdW-DF2": 0.18, "optB88-vdW": 0.22, "spread": "0.04 eV (19%)"}, "reaction_energy_eV": {"r²SCAN+rVV10": -3.94, "rev-vdW-DF2": -3.44, "optB88-vdW": -3.31, "spread": "0.63 eV (16%)"}, "vibrations": "calculated", "log10_prefactor_per_second_at_250_C": 13.0, "notes_on_the_results": {"doubts": ["An approximate top stands in for its transition state, so its rate is rough.", "On its path the molecule comes near its periodic image, so the values include that contact."]}}, "log10_rate_of_the_fastest_reaction_per_site_per_second": {"r²SCAN+rVV10": [4.2, 4.1, 4.1], "rev-vdW-DF2": [4.2, 4.1, 4.1], "optB88-vdW": [4.2, 4.1, 4.1], "spread": [0.0, 0.0, 0.0]}, "other_reactions": [{"equation": "Ru(EtCp)₂ → Ru(EtCp)* + EtCp*", "no_result": "DFT followed it, but its top, its product or its rate was unsound, so its values are left out. As calculated it wasn't clearly faster than those that are given, though it might be."}], "notes_on_the_results": {"doubts": ["The bound molecule comes within 2.3 Å of its periodic image, so its energy includes that contact.", "The bound molecule has a bond far longer than in the gas (Ru–C, by 114%), so it's only loosely called whole. Its binding, and the barriers that count from it, are those of a molecule that has already opened or partly come apart."]}}}, "co_reactant_on_the_clean_surface": {"Ru(0001)": {"doubts": ["Some of these results are doubtful; see the notes after them."], "whole_molecule": {"shortest_distances_Å": {"its H to the face's Ru": 1.7}, "its_most_stretched_bond": "H–H, by 28%", "bader_charge_of_the_bound_molecule_e": -0.07, "binding_energy_eV": {"r²SCAN+rVV10": -0.68, "rev-vdW-DF2": -0.51, "optB88-vdW": -0.43, "spread": "0.25 eV (37%)"}, "vibrations": "calculated", "desorption": {"log10_prefactor_per_second_at_250_C": 14.7, "log10_rate_constant_per_second": {"r²SCAN+rVV10": [7.1, 8.5, 9.5], "rev-vdW-DF2": [9.1, 10.2, 10.9], "optB88-vdW": [10.1, 11.0, 11.6], "spread": [3.0, 2.5, 2.1]}}}, "fastest_reaction_by_r²SCAN+rVV10_at_250_C": {"equation": "H₂ → H* + H*", "doubts": ["Some of these results are doubtful; see the notes after them."], "sort": "scission of its H–H bond", "lengths_at_its_top_Å": {"H–H, parting": 1.17}, "bader_charge_of_the_gas's_atoms_at_its_end_e": -0.56, "barrier_eV": {"r²SCAN+rVV10": 0.02, "rev-vdW-DF2": 0.03, "optB88-vdW": 0.04, "spread": "0.02 eV"}, "top_eV": {"r²SCAN+rVV10": -0.66, "rev-vdW-DF2": -0.48, "optB88-vdW": -0.38, "spread": "0.28 eV (42%)"}, "reaction_energy_eV": {"r²SCAN+rVV10": -1.38, "rev-vdW-DF2": -1.17, "optB88-vdW": -1.04, "spread": "0.34 eV (25%)"}, "vibrations": "calculated", "notes_on_the_results": {"doubts": ["By r²SCAN+rVV10 at 250 °C its H could return within a second, so its rate holds only if that H is carried off."]}}, "log10_rate_of_the_fastest_reaction_per_site_per_second": {"r²SCAN+rVV10": [6.3, 6.2, 6.2], "rev-vdW-DF2": [6.3, 6.2, 6.2], "optB88-vdW": [6.3, 6.2, 6.2], "spread": [0.0, 0.0, 0.0]}, "notes_on_the_results": {"doubts": ["The bound molecule has a bond far longer than in the gas (H–H, by 28%), so it's only loosely called whole."]}}}, "co_reactant_on_what_the_precursor_leaves_at_250_C": {"Ta₂O₅": {"the_fragment": "It's the product of O–H* + Ru(EtCp)₂ → O–Ru(EtCp)* + EtCpH. The fragment is taken as given. By r²SCAN+rVV10 at 250 °C and 10 Pa it forms at 10^-4.5 s⁻¹ for each site. An atom that is called the face's may be the fragment's.", "cell": "1.27 nm², 118 atoms before the gas, 1×1 k-points and 540 eV", "doubts": ["Some of these results are doubtful; see the notes after them."], "whole_molecule": {"shortest_distances_Å": {"its H to the face's Ru": 1.69}, "its_most_stretched_bond": "H–H, by 23%", "bader_charge_of_the_bound_molecule_e": -0.07, "binding_energy_eV": {"r²SCAN+rVV10": -0.51, "rev-vdW-DF2": -0.37, "optB88-vdW": -0.39, "HSE06-D3(BJ)": -0.52, "ωB97M-V": -0.55, "spread": "0.18 eV (35%)"}, "vibrations": "calculated", "desorption": {"log10_prefactor_per_second_at_250_C": 15.6, "log10_rate_constant_per_second": {"r²SCAN+rVV10": [10.5, 11.5, 12.1], "rev-vdW-DF2": [12.1, 12.8, "at once"], "optB88-vdW": [12.0, 12.7, "at once"], "HSE06-D3(BJ)": [10.3, 11.3, 12.0], "ωB97M-V": [10.0, 11.1, 11.8], "spread": [2.1, 1.7, null]}}}, "fastest_reaction_by_r²SCAN+rVV10_at_250_C": {"equation": "Ru(EtCp)* + H₂ → RuH(EtCp)* + H*, with that H on an atom that held the fragment", "doubts": ["Some of these results are doubtful; see the notes after them."], "sort": "scission of its H–H bond across the fragment's bond to the face", "lengths_at_its_top_Å": {"H–H, parting": 0.95, "H–O, forming": 1.36, "Ru–H, forming": 1.77}, "bader_charge_of_the_gas's_atoms_at_its_end_e": 0.29, "barrier_eV": {"r²SCAN+rVV10": 1.25, "rev-vdW-DF2": 1.19, "optB88-vdW": 1.23, "HSE06-D3(BJ)": 1.26, "ωB97M-V": 1.42, "spread": "0.23 eV (18%)"}, "top_eV": {"r²SCAN+rVV10": 0.75, "rev-vdW-DF2": 0.82, "optB88-vdW": 0.84, "HSE06-D3(BJ)": 0.74, "ωB97M-V": 0.87, "spread": "0.13 eV (17%)"}, "vibrations": "calculated", "log10_prefactor_per_second_at_250_C": 13.0, "notes_on_the_results": {"doubts": ["By r²SCAN+rVV10 at 250 °C its product mostly falls back, so its rate rests on the assumed further step, and would be higher if that is quicker."]}}, "other_reactions": [{"equation": "Ru(EtCp)* + H₂ → RuH* + EtCpH", "doubts": ["Some of these results are doubtful; see the notes after them."], "r²SCAN+rVV10": {"top_eV": 0.85, "reaction_energy_with_the_by_product_in_the_gas_eV": 4.24, "the_same_with_the_product_settled_to_a_lower_form_which_the_rates_do_not_use_eV": 2.8}, "notes_on_the_results": {"doubts": ["At 250 °C its product mostly falls back.", "Another proposed path, which might be lower, came to nothing in DFT.", "One of its bonds parts where no saddle was located, so its saddle is that of another stage.", "Bonds other than its own changed too, and the energies include that."]}}], "notes_on_the_results": {"doubts": ["The bound molecule has a bond far longer than in the gas (H–H, by 23%), so it's only loosely called whole."]}}}, "comparison": {"about": "These are calculated steps on ideal slabs, and no forecast of whether or where a film grows, even where the methods agree. A rule that we built on such steps called 22 of 50 published cases of selective deposition rightly (44%), where always saying “no selectivity” gets 25. What follows comes from the same states as the rates above. The precursor's uptake is how often an empty site gains it for at least a second. Where the bound molecule stays that long, every collision is assumed to count, less any that a calculated saddle before that state turns back. Otherwise it's the collisions times the chance of its likeliest reaction that leaves its central atom there. It has a range where a product can fall back or carry that atom off, or where the whole molecule, if it ignored its neighbours, would fill most sites but leaves within a second, as the further step that uses that state up takes a second or no time. Where r²SCAN+rVV10 has a by-product leave within that second, its calculated exit is the further step, and gives no range.", "log10_of_the_precursor's_uptake_on_Ru(0001)_over_that_on_Ta₂O₅": {"r²SCAN+rVV10": ["0.0 to 10.2", 8.6, 8.0], "rev-vdW-DF2": [11.0, 9.8, 9.2], "optB88-vdW": ["0.0 to 6.9", "0.0 to 5.8", 5.7], "spread": [11.0, 9.8, 3.5]}, "at_250_C": "By r²SCAN+rVV10, on Ru(0001) the precursor binds by 3.2 eV and stays, and is assumed to be taken up at every collision, which is an upper limit, as any barrier on its way in is left out. On Ru(0001) its bound state already has a bond far longer than in the gas, and so is partly reacted. On Ta₂O₅ the precursor is taken up by reacting (O–H* + Ru(EtCp)₂ → O–Ru(EtCp)* + EtCpH), at about 10^-4 s⁻¹. Its calculated uptake is at least tenfold faster on Ru(0001) by r²SCAN+rVV10 and rev-vdW-DF2, but left undecided between the two by optB88-vdW."}}